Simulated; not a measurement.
{"formula": "Fe3Co", "space_group": "P4/mmm", "property": "magnetocrystalline anisotropy and orbital moments", "method": {"name": "r²SCAN with spin–orbit coupling, in the projected form, by second variation, summed by tetrahedra, without the spins' canting", "program": "dft", "known_error": "On 20 ferromagnetic metals in our tests, given their measured structures and orders, it had the measured easy direction for 16 and the anisotropy constant within a factor of two for 10, but another order can reverse its sign. r²SCAN has no unique form for spins that can tilt. On 60 random magnets with small cells, in the DFT code but with smearing, older PAW data and coarser k-meshes, the spin–orbit part in its multicollinear form, which we trust less, differed from the projected form's by a median of 21%, and had the other sign for 6."}, "notes": ["The anisotropy field is 2K/M, the magnetic hardness is √(K/μ₀M²), and the bound on the energy product is for a coercivity as large as that field.", "The anisotropy is for 0 K, and includes the dipolar energy. We haven't tested the orbital moments against measurements.", "An element's sites are numbered as they come in the structure.", "The remaining notes are on the crystal's structure and ground state.", "r²SCAN puts the magnetic metals Cr, Fe and Co too low in energy beside many of their compounds, so one that has been made can seem unstable, most of all where that element is among its competing phases.", "r²SCAN can give a metal moments that are too large, or that the real one lacks, and can choose the wrong order."], "structure": {"cell": {"a": 4.022, "c": 2.834}, "sites": [["Fe", "1a", 0, 0, 0], ["Fe", "2e", 0, 0.5, 0.5], ["Co", "1c", 0.5, 0.5, 0]], "relaxed_in": "r²SCAN", "starting_structure": "a calculated one from the Materials Project"}, "values": {"anisotropy_constant_MJ_per_m3": 0.32, "anisotropy_energy_meV_per_magnetic_atom": 0.023, "easy_axis": "c", "direction_is_clear_of_the_k_point_error": true, "anisotropy_field_T": 0.32, "magnetic_hardness_parameter": 0.25, "bound_on_the_energy_product_kJ_per_m3": 553, "spin_magnetisation_T": 2.49, "orbital_moments_μB": {"spins along c": {"Fe1": 0.052, "Fe2": 0.05, "Co": 0.071}, "spins along a": {"Fe1": 0.05, "Fe2": 0.049, "Co": 0.069}}}, "measured": ["Measured on Fe3Co (phase not stated): saturation magnetisation 2.504 T (298 K)."], "ground_state": {"method": "r²SCAN", "program": "dft", "energy_above_hull_meV_per_atom": 5, "magnetic_order": "ferromagnetic"}, "notes_on_the_results": {"notes": ["Spin–orbit coupling is added to the collinear state by second variation. In r²SCAN the spin moments within atomic spheres are Fe1 2.69, Fe2 2.88, Co 1.92 μB. The magnetic atoms are taken to be those of Fe1, Fe2 and Co.", "The easy axis is c. Spins at right angles to it, along a, cost 0.0227 meV per magnetic atom more, so K = 0.317 MJ/m³, to within about 0.022 from the k-points and how they are summed.", "In meV per magnetic atom, the energy along a less that along c is made of +0.0226 from spin–orbit coupling in second variation with smearing, −0.0006 from removing the smearing and +0.0008 from the dipolar fields between the atoms (without a sample's shape). Half the change in each element's spin–orbit energy is Fe +0.0127, Co +0.0100. That splits what two elements cause together equally between them, and would add up to the first part if second order were exact.", "Orbital moments are means over a site's atoms, projected on orthogonalised (Löwdin) atomic orbitals, in second variation, and positive where parallel to the atom's spin.", "The dipolar part is summed over the spin density of the run without spin–orbit coupling. It leaves out each atom's field on itself, taking an atom to be all the points that lie nearest to it. With touching spheres as the atoms, it would be +0.0007 meV per magnetic atom, in place of +0.0008.", "In its projected form, r²SCAN sees the spin density only along the direction that is being tested, so a tilt of the spins away from that direction has no exchange field. Symmetry lets the spins cant when they lie along some of these directions. The projected form leaves out the energy of that canting, which can exceed the whole anisotropy, and reverse its sign.", "The finest k-mesh has 8,424 points. The directions' energies are summed on it by tetrahedra, which have no smearing but converge more slowly with the k-mesh. The density, the spin and orbital moments and the elements' shares have a Gaussian smearing of 0.1 eV. The PAW data and the cutoff, of 561 eV, are the defaults of the DFT code."]}, "run_times": {"this_property": ["r²SCAN single point (4 atoms, 1,053 k-points, spin-polarised): 17 s on 4 vCPUs (Intel Xeon).", "NumPy and SciPy, dipolar sum over the spin density: 2 s on 4 vCPUs (Intel Xeon).", "r²SCAN single point with force-theorem magnetic anisotropy, continued from the converged state (4 atoms, 1,053 k-points, 8,424-point k-mesh for the non-self-consistent bands, spin-polarised): 3.0 min on 4 vCPUs (Intel Xeon).", "Together these used 13 vCPU-minutes."]}}